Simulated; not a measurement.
{"material": "amorphous Si₄₂S₅₈", "nominal_atomic_percent": {"S": 58.0, "Si": 42.0}, "how_its_cells_were_made": "A learned potential (a NEP) cooled 6 melts of about 100 atoms (starting temperature 1200 K) at 0.7 K/ps, under 0.3 GPa, and another, PET-MAD, annealed them. VASP, in r²SCAN+rVV10 without spin, then relaxed each glass's atoms and volume at 0 K. The melts were cooled under a load, which was chosen to bring six trial glasses near their measured densities. So fast a quench leaves more disorder than a real glass has, and the composition may really crystallise or unmix.", "cell": "Number 6 of 6. One cell's values scatter about the glass's.", "atoms_in_the_cell": {"S": 58, "Si": 42}, "structure": {"method": "A learned potential's quench, last relaxed in r²SCAN+rVV10 by our DFT code.", "cubic_cell_side_angstrom": 14.193, "positions_angstrom": {"S": [[11.35, 12.45, 6.61], [1.56, 13.79, 3.94], [3.62, 3.02, 0.61], [0.7, 7.41, 2.37], [13.07, 4.12, 10.66], [13.0, 9.27, 6.32], [4.44, 0.6, 6.05], [5.24, 0.5, 2.5], [10.67, 10.67, 3.68], [11.12, 12.19, 0.39], [11.93, 13.9, 3.49], [1.66, 2.95, 5.07], [9.54, 3.72, 12.79], [8.98, 5.91, 10.13], [2.95, 3.84, 11.68], [8.42, 4.52, 1.84], [0.7, 11.99, 9.38], [12.04, 8.6, 0.95], [4.06, 13.11, 9.09], [3.28, 11.46, 2.15], [10.18, 7.03, 3.5], [6.39, 11.63, 2.83], [7.26, 6.3, 13.48], [3.86, 7.07, 12.71], [2.73, 11.44, 6.31], [1.53, 0.77, 11.07], [13.15, 5.63, 13.85], [0.8, 8.92, 9.26], [8.73, 13.58, 4.59], [6.19, 11.73, 6.36], [11.08, 3.35, 7.69], [1.56, 13.72, 0.27], [9.8, 1.18, 1.07], [13.33, 5.17, 5.88], [11.06, 3.21, 3.96], [8.15, 9.09, 1.33], [13.08, 1.5, 6.03], [14.03, 11.32, 2.18], [12.57, 0.39, 9.32], [7.43, 3.33, 8.16], [0.71, 8.44, 13.18], [3.39, 6.81, 9.14], [9.4, 9.38, 6.7], [12.63, 0.77, 13.04], [3.67, 5.95, 3.15], [6.31, 8.22, 10.68], [4.73, 3.99, 5.87], [9.43, 8.41, 12.38], [6.6, 7.11, 3.69], [6.76, 2.43, 13.75], [11.62, 10.11, 9.14], [5.78, 4.83, 10.73], [3.91, 2.51, 8.93], [1.49, 0.32, 7.52], [6.64, 6.41, 7.51], [8.13, 4.23, 5.0], [12.23, 6.77, 8.69], [9.36, 0.17, 12.22]], "Si": [[10.64, 12.59, 4.58], [4.73, 4.14, 3.69], [13.8, 7.46, 0.53], [1.52, 12.64, 2.11], [1.46, 7.03, 10.09], [6.95, 4.99, 3.38], [4.72, 6.71, 10.82], [4.61, 12.76, 3.23], [1.64, 3.94, 0.82], [12.8, 3.78, 2.78], [12.81, 2.12, 8.03], [7.96, 7.15, 11.49], [12.09, 3.4, 5.78], [8.82, 1.8, 13.48], [8.4, 8.17, 3.27], [10.86, 6.84, 1.47], [11.29, 10.36, 7.03], [7.49, 11.83, 4.65], [0.13, 2.34, 1.76], [1.72, 1.68, 3.34], [3.64, 0.69, 7.99], [3.86, 2.2, 2.56], [13.81, 0.42, 0.6], [2.12, 2.67, 10.19], [10.8, 14.15, 13.81], [12.64, 12.9, 1.75], [7.88, 4.24, 13.99], [0.22, 3.47, 9.04], [13.88, 5.64, 9.4], [11.65, 4.72, 0.98], [7.19, 5.19, 9.16], [13.06, 8.7, 8.39], [1.72, 6.69, 12.41], [6.69, 4.5, 6.52], [8.91, 9.97, 4.7], [2.29, 12.49, 8.08], [0.99, 4.44, 12.81], [9.02, 7.58, 0.14], [0.31, 4.45, 4.24], [4.43, 12.66, 5.59], [0.44, 14.12, 9.47], [1.64, 5.48, 2.64]]}}, "density": {"method": "The volume that VASP's r²SCAN+rVV10 gave after the learned potential's quench.", "known_error": "It was about 4% under the measured density in 32 chalcogenide glasses and films.", "g_per_cm3": 1.77}, "thermal_conductivity": {"method": "Calculated by the harmonic theory of Allen and Feldman, in r²SCAN+rVV10 without spin, by our plane-wave PAW DFT code. That relaxed the cell's atoms again at its volume, to 0.003 eV/Å, and found its force constants by perturbation theory, at 300 eV and Γ. They were interpolated to 4×4×4 wavevectors, with the long-ranged forces of the Born charges. A mode's diffusivity sums its couplings to the others by the heat flux, and we gave that sum's delta function a Gaussian's standard deviation of 0.84 meV, which is four spacings of the lower half of the modes. The modes have Bose–Einstein statistics, and the structure is frozen at every temperature. Anharmonicity, the long free paths of sound waves, any electrons' heat and a film's interfaces are left out.", "known_error": "It usually reads low, and it failed its check on changes. For about 35 chalcogenide glasses and films at room temperature, it gave a median of about 0.75 of the measured value, and 0.6 to 1.15 for eight in ten. Most bulk selenides read about 0.7, as did Ge₂Sb₂Te₅, the best-measured film, while one laboratory's films and two Te-rich glasses mostly read high. It followed the changes among bulk Ge–Ga–Se glasses, but among like tellurides it did worse than assuming none. Other temperatures are unchecked, and many such glasses soften or crystallise below 600 K.", "at_300_k_w_per_m_k": 0.242, "along_x_y_and_z_at_300_k_w_per_m_k": [0.293, 0.175, 0.26], "by_temperature_w_per_m_k": {"100 K": 0.171, "150 K": 0.202, "200 K": 0.221, "250 K": 0.234, "300 K": 0.242, "400 K": 0.252, "500 K": 0.258, "600 K": 0.261}}, "dielectric_response": {"method": "Perturbation theory in r²SCAN+rVV10 by our DFT code, on one shifted k-point, with the ions' part from the harmonic modes at Γ. One soft mode can dominate that part in a cell.", "known_error": "These weren't checked against measurements, and defect levels in a quenched cell's gap can inflate them. In 99 chalcogenide cells the electronic constant was a median 6% above that of a method in VASP, and the static one 9%.", "electronic_dielectric_constant": 4.28, "static_dielectric_constant": 5.84, "mean_born_charges_e": {"S": -1.27, "Si": 1.76}}, "run_times": ["r²SCAN+rVV10 relaxation, perturbation theory with a field and Allen–Feldman sums in our DFT code (100 atoms): 282 s on 16 vCPUs (AMD EPYC)."]}